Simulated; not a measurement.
{"formula": "Ba2CuO2I", "space_group": "P2_1/m", "property": "effective masses", "method": {"name": "r²SCAN+rVV10 without spin–orbit coupling or phonons, as the bare bands' conductivity masses, averaged over each edge's carriers at 300 K", "program": "The DFT code and BoltzTraP2 26.3.1", "known_error": "We have no test on bands as narrow as its holes', whose masses depend strongly on the functional, and whose real carriers often hop as small polarons, while in our tests the electrons' masses of 12 semiconductors were 8% off HSE06's."}, "notes": ["A carrier's mass is the harmonic mean over directions.", "The distance to the next band is the least at one k-point, among the states within 0.1 eV of the edge.", "A density-of-states mass gives the effective density of states at 300 K, and can lie under the conductivity mass where a band isn't parabolic.", "Values are capped at 50 mₑ. A heavier mass is only rough, and the interpolation's noise can make it far too light.", "Coordinates of k are in the reciprocal axes of the conventional cell.", "The remaining notes are on the crystal's structure and ground state.", "r²SCAN binds monovalent Cu in oxides too weakly against divalent Cu and the metal, by about 0.1 eV for each Cu atom in our test against measurement. So it makes Cu₂O unstable against CuO and Cu, though the real one is stable.", "r²SCAN+rVV10 puts Cu's and Ag's filled d levels too high, so such a compound's gap is typically 0.8 to 1.5 eV too narrow, and can close."], "structure": {"cell": {"a": 10.955, "b": 4.388, "c": 13.924, "beta": 91.61}, "sites": [["Ba", "2e", 0.0825, 0.25, 0.4045], ["Ba", "2e", 0.202, 0.25, 0.8951], ["Ba", "2e", 0.5922, 0.25, 0.3214], ["Ba", "2e", 0.6685, 0.25, 0.8555], ["Cu", "2e", 0.1665, 0.25, 0.6538], ["Cu", "2e", 0.5668, 0.25, 0.0914], ["O", "2e", 0.0309, 0.25, 0.5811], ["O", "2e", 0.3019, 0.25, 0.7288], ["O", "2e", 0.4439, 0.25, 0.1738], ["O", "2e", 0.7109, 0.25, 0.0334], ["I", "2e", 0.0639, 0.25, 0.1428], ["I", "2e", 0.6505, 0.25, 0.5868]], "relaxed_in": "r²SCAN+rVV10", "starting_structure": "a measured one from the Crystallography Open Database"}, "values": {"electron_mass_mₑ": 1.2, "electron_masses_by_direction_mₑ": {"along b": 0.75, "at 18° from the normal to the bc plane": 1.3, "at 18° from c": 2.2}, "electron_density_of_states_mass_mₑ": 1.8, "effective_density_of_conduction_states_at_300_K_per_cm3": 6.2e+19, "conduction_bottom_at": "near k = (0.47, 0.47, −0.46)", "distance_to_the_next_conduction_band_eV": 0.0, "hole_mass_mₑ": 17, "hole_masses_by_direction_mₑ": {"along b": 6.9, "at 7° from the normal to the ab plane": 35, "at 7° from a": "over 50"}, "hole_density_of_states_mass_mₑ": 15, "effective_density_of_valence_states_at_300_K_per_cm3": 1.4e+21, "valence_top_at": "near k = (0.47, 0.47, −0.46)", "distance_to_the_next_valence_band_eV": 0.0}, "ground_state": {"method": "r²SCAN+rVV10", "program": "dft", "energy_above_hull_meV_per_atom": 8, "magnetic_order": "none"}, "notes_on_the_results": {"notes": ["Holes, whose edge lies at a point near k = (0.47, 0.47, −0.46): 6.86 mₑ along b, 34.7 at 7° from the normal to the ab plane and 150 at 7° from a, with a harmonic mean of 16.5. Their density-of-states mass, with all bands and valleys, is 14.5 mₑ. At the edge's own wavevector, the next band lies 0.02 eV lower. Among the states within 0.1 eV of the edge, that vertical distance falls to zero."]}, "run_times": {"this_property": ["r²SCAN+rVV10 single point with band energies, 6 runs (24 atoms, 16 k-points): from 14 s (bands at 28 k-points) to 95 s (bands at 320 k-points) on 16 vCPUs (AMD EPYC), summing to 5.4 min.", "r²SCAN+rVV10 single point with band energies (24 atoms, 16 k-points, bands at 2 k-points): 22 s on 4 vCPUs (AMD EPYC).", "BoltzTraP2, band interpolation and Boltzmann transport (24 atoms, 12 bands, 662 irreducible k-points): 13 s on 4 vCPUs (AMD EPYC).", "Together these used 89 vCPU-minutes."]}}